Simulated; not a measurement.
{"formula": "AuSb2Se", "space_group": "Pmmm", "property": "Mössbauer parameters", "of": {"nucleus": "121Sb"}, "method": {"name": "r²SCAN", "program": "dft", "known_error": "In our tests its isomer shifts missed 16 measured ones by 0.5 mm/s on average, and its quadrupole couplings missed 83 measured ones of various elements, three of them Sb's, by 10% in the median."}, "notes": ["The parameters are for atoms at rest. Velocities are for the γ ray of 37.13 keV. The coupling is eQVzz, for the ground level's tabulated quadrupole moment Q of −543 mb (Stone, IAEA, INDC(NDS)-0833, 2021). A site's number counts its element's sites in the structure's order.", "The isomer shift is against InSb, from the density at the nucleus by a straight line that is fitted to the measured shifts of 16 sites. In our tests that line put InSb itself at +0.47 mm/s, and not at zero. How well it ranks similar crystals hasn't been tested.", "Spin–orbit coupling is left out, which can move the gradients at and beside Au and Sb. In our tests it moved some heavy elements' by next to nothing, and Bi's in Bi₂Se₃ by over half."], "structure": {"cell": {"a": 3.67, "b": 4.546, "c": 5.714}, "sites": [["Au", "1a", 0, 0, 0], ["Sb", "1c", 0, 0, 0.5], ["Sb", "1f", 0.5, 0.5, 0], ["Se", "1h", 0.5, 0.5, 0.5]], "relaxed_in": "r²SCAN", "starting_structure": "a calculated one from the Alexandria database"}, "values": {"sites": {"Sb1": {"isomer_shift_mm_per_s": -4.01, "quadrupole_coupling_mm_per_s": 13.24, "Vzz_1e21_V_per_m2": -30.2, "asymmetry": 0.4, "Vzz_axis": "along c (towards a neighbouring Au)"}, "Sb2": {"isomer_shift_mm_per_s": -3.62, "quadrupole_coupling_mm_per_s": -10.81, "Vzz_1e21_V_per_m2": 24.7, "asymmetry": 0.7, "Vzz_axis": "along c (towards a neighbouring Se)"}}, "mean_isomer_shift_mm_per_s": -3.82}, "ground_state": {"method": "r²SCAN", "program": "dft", "energy_above_hull_meV_per_atom": 107, "magnetic_order": "none"}, "notes_on_the_results": {"notes": ["By Löwdin's projections, Sb1's valence shell holds 1.87 s and 3.03 p electrons, of which the p orbital along the axis of Vzz holds 1.28 electrons, and the two across it 0.87 each on average; Sb2's valence shell holds 1.87 s and 3.18 p electrons, of which the p orbital along the axis of Vzz holds 0.81 electrons, and the two across it 1.18 each on average. These counts move charge from anions to cations, so they compare only between sites with like neighbours, and to about 0.03 electron. In our tests such counts followed large changes of a gradient, but not always those of about 10%. In a few test crystals an s electron was worth about −19 mm/s of shift, and a p electron +1."]}, "run_times": {"this_property": ["r²SCAN single point with electric field gradients, 2 runs (4 atoms): 19 s (4,160 k-points) and 33 s (10,472 k-points) on 16 vCPUs (Intel Xeon).", "r²SCAN single point (4 atoms, 2,268 k-points): 36 s on 4 vCPUs (Intel Xeon).", "Together these used 16 vCPU-minutes."]}}